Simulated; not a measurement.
{"formula": "Ca3GeO", "space_group": "Pnma", "property": "relaxed structure and formation energy", "method": {"name": "r²SCAN", "program": "dft", "known_error": "On compounds other than oxides and halides in our tests, it missed measured formation enthalpies by 0.06 eV per atom and volumes by 1.6% on average. Its competing phases and elements may have used one too. Put on one zero, their energies agreed within 0.13 meV per atom in nine of ten, but about one magnetic run in fifty ended in another state."}, "notes": ["A learned potential took the relaxation's first steps, and DFT finished it. No distortion of lower symmetry was looked for, except any that an order of spins or orbitals brings, so the crystal may be unstable against one.", "The hull is built from a list of measured and predicted phases of these elements, in the same method. Most of those were relaxed by a learned potential and then loosely by DFT, which in a few left the potential's cell as it was.", "A label such as Ca1 counts that element's sites, in the structure's order.", "The formation energy is relative to fcc Ca, diamond Ge and O₂ molecules."], "caution": "Some of these results are doubtful; see the notes after them.", "values": {"formation_energy_eV_per_atom": -1.743, "energy_above_hull_meV_per_atom": 0, "cohesive_energy_eV_per_atom": 4.34, "band_gap_eV": 0.43, "gap_is_direct": true, "least_direct_gap_eV": 0.43, "density_g_per_cm3": 3.32, "volume_Å3_per_atom": 20.87, "magnetic_order": "none", "dimensions_of_bonding": 3, "is_polar": false, "nearest_neighbours_Å": {"Ca–O": 2.37, "Ca–Ge": 3.09}, "neighbours": {"Ca1": "2 O at 2.37 Å (168° apart), 4 Ge at 3.09 to 3.58 Å and 8 Ca (2 at 3.34 and 6 at 3.35 Å)", "Ca2": "2 O at 2.37 Å (169° apart), 4 Ge at 3.12 to 3.58 Å and 8 Ca at 3.33 to 3.36 Å", "Ge": "12 Ca at 3.09 to 3.58 Å", "O": "6 Ca at 2.37 Å [OCa₆ octahedron]"}, "lowest_mixture_of_other_formulas": [{"formula": "Ca2Ge", "space_group": "Pnma", "share_of_atoms": 0.6, "formation_energy_eV_per_atom": -0.723, "structure_is_from": "the Materials Project"}, {"formula": "CaO", "space_group": "Fm-3m", "share_of_atoms": 0.4, "formation_energy_eV_per_atom": -3.219, "structure_is_from": "the Materials Project"}], "energy_above_that_mixture_meV_per_atom": -21}, "measured": ["Measured at an unlisted temperature: a = 6.689 Å, b = 9.451 Å and c = 6.681 Å (Velden and Jansen, Zeitschrift für anorganische und allgemeine Chemie 630, 234, 2004; COD 1535965). The relaxed volume is 1.2% smaller. In the measured cell, the relaxed fractional coordinates put every atom within 0.17 Å of its measured place.", "The measured optical gap is 0.8 eV, from a Tauc plot for a direct gap, at room temperature, by diffuse reflectance, on a pressed powder, for the crystal whose published structure has space group Imma (Ohashi et al., 2020).", "Measured: volume 21.12 Å³/atom (diffraction)."], "structure": {"cell": {"a": 6.649, "b": 9.413, "c": 6.669}, "sites": [["Ca", "4c", 0.002, 0.25, 0.0383], ["Ca", "8d", 0.2351, 0.0195, 0.7351], ["Ge", "4c", 0.4933, 0.25, 0.9989], ["O", "4a", 0, 0, 0]], "relaxed_in": "r²SCAN", "before_relaxation": {"source": "a calculated one from the Alexandria database", "space_group": "Pnma", "cell": {"a": 6.703, "b": 9.492, "c": 6.723}, "sites": [["Ca", "4c", 0.0029, 0.25, 0.0407], ["Ca", "8d", 0.2315, 0.0207, 0.7315], ["Ge", "4c", 0.4915, 0.25, 0.9987], ["O", "4a", 0, 0, 0]]}}, "notes_on_the_results": {"notes": ["With a gap as narrow as this crystal's, r²SCAN can put the wrong valley lowest, as it does in Ge.", "Another structure of this formula, one from the Materials Project in space group Imma, is level with the crystal, and has nearly the same volume.", "The relaxed crystal is itself among the listed phases, and the Materials Project or the COD lists a sample in its space group.", "No moments survive from a start with parallel spins.", "The band gap is direct, at Γ.", "In r²SCAN, a gap as narrow as this crystal's is often half the real one, or less."]}, "run_times": {"relaxation_and_ground_state": ["The learned potential PET-MAD, first guess at the structure, which DFT may not use (20 atoms): 15 s on 4 vCPUs (AMD EPYC).", "r²SCAN single point, 2 runs (20 atoms): 19 s (96 k-points) and 23 s (24 k-points, spin-polarised) on 4 vCPUs (AMD EPYC).", "r²SCAN relaxation (20 atoms, 54 k-points, 5 steps): 11 s on 16 vCPUs (AMD EPYC).", "r²SCAN single point with band energies (20 atoms, 72 k-points, bands at 90 k-points): 20 s on 16 vCPUs (AMD EPYC).", "r²SCAN single point with band energies (20 atoms, 72 k-points, bands at 4 k-points): 17 s on 4 vCPUs (AMD EPYC).", "Together these used 13 vCPU-minutes."]}}